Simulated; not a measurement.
{"compound": "Re(Me)4O", "formula": "C4H12ORe", "g_per_mol": 262.3, "ligands_with_charges_guessed_from_their_bond_lengths": {"Me": "[CH3-], bound by 1 C", "O": "[O-2], bound by 1 O"}, "crystal": "The start is a measured structure (at 150 K, Morris et al., 2002, doi:10.1039/b202425j; COD 7011643). As it's used here, it's in C2/c and is made of molecules, with 2 C4H12ORe in a primitive cell.", "method": "Plane-wave PAW DFT in VASP 6.6.1, at 520 eV, without spin–orbit coupling. rev-vdW-DF2 relaxed the crystal, with its cell and in its starting symmetry unless a mode at Γ proved clearly unstable, and the free molecule. r²SCAN-D4, r²SCAN+rVV10 and, in all but the dearest crystals, PBE0-D4 are single points on those structures. The compound is taken to stay this crystal and to evaporate whole: melting, other crystal forms, the loss of a ligand and decomposition weren't calculated, so a value doesn't show that it can be sublimed. Each molecule is in a cube that keeps it over 9 Å from its images, with a dipole correction. The crystal's k-mesh is 3×3×2 for its energies, in a primitive cell of 5.5×6.1×10.8 Å. PBE0's exact exchange is cut off at 7 Å in both phases. No larger or smaller molecule was tried in the vapour. Every method shares rev-vdW-DF2's harmonic vibrations. The crystal has no thermal expansion or disorder, which overstates the entropy of sublimation and the pressure. The gas is ideal, with one conformer and any mirror image. Above its melting point the real pressure is the liquid's, which is lower. The vibrations come from finite differences, of 0.007 Å in the gas and 0.007 Å in the crystal, in a cell of 144 atoms at one k-point, with Phonopy and no dipole–dipole correction. Imaginary modes count as real, and none as under 8 cm⁻¹. By our own approximation, each group that can turn has a weak further spring, so that its entropy tends to a free rotor's and doesn't grow without limit.", "known_errors": ["In a check against measurements, rev-vdW-DF2 met our marks for enthalpies and temperatures, but missed our mark for changes between like compounds. They're mostly halides, carbonyls, cyclopentadienyls and β-diketonates, with no amide or alkoxide. Some vibrations, single points and gases' shapes were redone after its first scores.", "On 69 measured crystals the enthalpy's mean error was 13% in rev-vdW-DF2, 13% in r²SCAN-D4, 19% in r²SCAN+rVV10 and 11% in PBE0-D4, with biases of +8%, +3%, +17% and +3%. Part of that is the measurements', as two of one compound differ by 13% on average, in the 39 that have several. In rev-vdW-DF2 the change between 92 like pairs was off by 14 kJ/mol (81% of its mean size), with the right sign in 40 of the 53 changes of 10 kJ/mol or more.", "On 29, the kelvins at which a measured pressure is reached were off by 8%, 12%, 8% and 12%, in that order of methods, and the pressures by a mean 1.0, 1.6, 1.0 and 1.7 powers of ten. For the 16 metal-organics, hypothetical packings included, log10 of the calculated pressure over the measured one averaged +1.2, +1.9, +0.1 and +2.4, and 9 M(acac)3's entropies of sublimation were 12 to 20% too high, which r²SCAN+rVV10's high enthalpies offset.", "Hypothetical packings were off by 24% in 25 enthalpies and 15% in 6 temperatures, in rev-vdW-DF2. The worst temperature, ZrBr4's, was off by -44%.", "A second DFT program, our DFT code, repeated 44 early crystals' static energies on the same structures. It differed by a mean 1.5% in r²SCAN+rVV10, but was always lower in rev-vdW-DF2: by 4 to 7% for compounds with carbon, and by up to 18% for halides.", "In small crystals, 680 eV (six tested) or finer grids (five) moved the static energies by 0.6% at most. Another 3 Å on the least vacuum and the mesh's least repeat (eleven) moved them by up to 0.3%, or 2% in SbI3. A larger cell for the vibrations moved six crystals' entropies by up to 1.6%, and their lowest optical modes by up to 7%, but in 39 whose first cell had forces of over 0.04 eV/Å it moved the entropy by up to 6%, and in 17 of those a low mode by 10 to 58%. ", "For a random 30 early molecules of over 35 atoms, a longer search of the gas's shapes, from another seed, gained at most 0.6 kJ/mol (0.3% of the static energy). "], "spin": {"net_unpaired_electrons": "1", "about": "The lowest that was found in r²SCAN, for the molecule in its starting shape. It's held in both phases, with the crystal's molecules parallel.", "others_in_kJ_per_mol_above_it": {"3": 421}}, "sublimation": [{"change": "Re(Me)4O, crystal → Re(Me)4O, gas", "static_energy_kJ_per_mol": {"rev-vdW-DF2": 72.6, "r²SCAN-D4": 73.3, "r²SCAN+rVV10": 78.9, "PBE0-D4": 75.6, "range": "6.3 kJ/mol, 8% of their mean size"}, "enthalpy_at_298_K_kJ_per_mol": {"rev-vdW-DF2": 66.6, "r²SCAN-D4": 67.3, "r²SCAN+rVV10": 73.0, "PBE0-D4": 69.6, "range": "6.4 kJ/mol, 9% of their mean size"}, "entropy_at_298_K_and_1_bar_J_per_mol_K": 183, "zero_point_change_kJ_per_mol": -4.0}], "vapour_pressure_over_the_crystal": {"°C": [-50, 0, 25, 50], "log10_Pa": {"r²SCAN-D4": [-1.2, 1.7, 2.8, 3.7], "r²SCAN+rVV10": [-2.5, 0.6, 2.8], "PBE0-D4": [1.3, 2.4, 3.3]}, "K_at_which_it_is_133_Pa_(1_Torr)": {"rev-vdW-DF2": 279, "r²SCAN-D4": 282, "r²SCAN+rVV10": 306, "PBE0-D4": 292, "range": "27 K, 9% of their mean size"}}, "parts_of_the_first_static_energy_kJ_per_mol": {"parting_the_rigid_molecules_in_rev-vdW-DF2": 73.8, "their_relaxing_in_the_gas_in_rev-vdW-DF2": -1.2, "the_D4_term_of_r²SCAN-D4": 39.1, "the_D4_term_of_PBE0-D4": 72.1}, "in_rev-vdW-DF2": {"mean_bonds_Å": {"measured": {"Re–O": 1.684, "Re–C": 2.11}, "relaxed_crystal": {"Re–O": 1.721, "Re–C": 2.118}, "gas": {"Re–O": 1.708, "Re–C": 2.124}}, "crystal": {"density_g_per_cm3": 2.691, "short_contacts_between_molecules_Å": {"O···H": 2.65, "H···H": 2.37, "C···H": 3.02, "Re···O": 3.82}, "lowest_optical_modes_at_Γ_cm-1": "30 42 48 66 71 87 99 106 106 134 143 160", "space_group": "C2/c", "hall_symbol": "-C 2yc", "cell_Å_and_degrees": [10.85, 5.542, 10.771, 90.0, 90.313, 90.0], "fractional_sites": "Re 0.0000 0.3917 0.7500; O 0.0000 0.7023 0.7500; C 0.9063 0.2408 0.5954; C 0.8469 0.2421 0.8438; H 0.9547 0.2769 0.5077; H 0.8119 0.3137 0.5901; H 0.9008 0.0438 0.6088; H 0.7596 0.2767 0.7942; H 0.8416 0.3180 0.9383; H 0.8613 0.0456 0.8514"}, "gas": {"Re(Me)4O": {"search": "The learned potential OrbMol-v2 relaxed 16 shaken starts, with any groups turned, and no other isomer tried. DFT relaxed the shape that it has in the crystal's start, and the potential's lowest. They ended within 0.3 kJ/mol.", "ligand_atoms_at_bonding_distance": "Re has 4 C and 1 O", "dipole_D_in_r²SCAN": 2.19, "symmetry_within_0.3_Å": {"symmetry_number": 4}, "structure_Å": "Re -0.041 -0.043 -0.068; O -0.814 -0.862 -1.353; C 1.591 1.148 -0.721; C 1.538 -1.174 0.790; C -0.932 -0.450 1.816; C -0.880 1.872 0.304; H 1.251 1.919 -1.429; H 2.358 0.525 -1.207; H 2.052 1.652 0.143; H 2.314 -1.391 0.040; H 1.160 -2.122 1.201; H 2.001 -0.602 1.611; H -0.397 0.100 2.607; H -0.879 -1.525 2.048; H -1.985 -0.131 1.825; H -0.346 2.355 1.139; H -1.942 1.785 0.578; H -0.787 2.516 -0.583"}}}, "run_times": ["r²SCAN single point on a molecule, to choose its spin, in VASP, 2 runs (18 atoms): 63 to 158 s each on 16 vCPUs (AMD EPYC, Intel Xeon).", "rev-vdW-DF2 relaxation of a crystal and its cell in VASP (36 atoms): 344 s on 16 vCPUs (AMD EPYC).", "rev-vdW-DF2 force constants of a crystal by finite differences in VASP (144 atoms): 14,735 s on 16 vCPUs (Intel Xeon).", "phonons and free energies from the force constants, in Phonopy (36 atoms): 3 s on 4 vCPUs (AMD EPYC).", "single points on a crystal, up to r²SCAN+rVV10, in VASP (36 atoms): 314 s on 16 vCPUs (AMD EPYC).", "single points on a crystal, up to PBE0, in VASP (36 atoms): 2,512 s on 16 vCPUs (AMD EPYC).", "rev-vdW-DF2 single point on a molecule in its crystal's shape, in VASP (18 atoms): 146 s on 16 vCPUs (Intel Xeon).", "a search of a molecule's shapes, with the learned potential OrbMol-v2 (18 atoms): 17 s on 8 vCPUs (Intel Xeon).", "rev-vdW-DF2 relaxation of a molecule in VASP, 2 runs (18 atoms): 253 to 418 s each on 16 vCPUs (AMD EPYC, Intel Xeon).", "rev-vdW-DF2 force constants of a molecule by finite differences in VASP (18 atoms): 1,521 s on 16 vCPUs (AMD EPYC).", "single points on a molecule, up to r²SCAN+rVV10, in VASP (18 atoms): 456 s on 16 vCPUs (Intel Xeon).", "single points on a molecule, up to PBE0, in VASP (18 atoms): 236 s on 16 vCPUs (Intel Xeon)."]}